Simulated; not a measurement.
{"formula": "Ag2ZnSnTe4", "space_group": "I-4", "property": "Seebeck coefficient against doping and temperature", "of": {"carriers": "holes"}, "method": {"name": "Boltzmann equation at a constant relaxation time, on r²SCAN's bands with spin–orbit coupling and without rVV10", "program": "The DFT code and BoltzTraP2 26.3.1", "known_error": "In our tests on 18 doped crystals with gaps under 1 eV in r²SCAN, it missed 76 measured coefficients by 24 μV/K in the median, and nine in ten by under 100."}, "notes": ["BoltzTraP2 interpolated the bands from 189 k-points that symmetry leaves distinct, and misses further points near the edges by about 2 meV.", "The undoped values hang on the gap, and the coefficient above all on the assumption that electrons and holes have the same relaxation time. At 300 K they hold only for a perfect crystal, since a real one's defects can outnumber so few carriers.", "Each mass is that of one parabolic band with as many holes and the same conductivity or Seebeck coefficient. Those are of the holes alone, and count the undoped crystal's own among them.", "The values without an axis are for grains of all orientations side by side.", "While one sign of carrier conducts, the coefficient depends on how the relaxation time changes with energy, and not on its length. The second set of values has scattering in proportion to the density of states, which in doped crystals missed measurements by more, nearly always falling short, and sometimes had the wrong sign.", "The highest power factor is sought among the dopings of 10¹⁷ to 10²¹ per cm³ that give the coefficient the carriers' own sign, and leave the Fermi level within 0.5 eV of the gap.", "Doping only moves the Fermi level in the static crystal's bands, which is crude at 10²¹ per cm³. Phonon drag and polarons are left out, and whether the crystal can be so doped or so heated isn't calculated.", "The remaining notes are on the crystal's structure and ground state.", "The ground state's two gaps alone don't show whether spin–orbit coupling has inverted the bands.", "r²SCAN+rVV10 puts Cu's and Ag's filled d levels too high, so such a compound's gap is typically 0.6 to 1.1 eV too narrow, and can close.", "With spin–orbit coupling a gap in r²SCAN+rVV10 is usually too narrow, unless the bands are inverted, so it needn't be nearer the real one than the gap without."], "caution": "Some of these results are doubtful; see the notes after them.", "values": {"net_doping_per_cm3": [1e+18, 1e+19, 1e+20, 1e+21], "seebeck_coefficient_microvolt_per_K": {"300 K": [397, 224, 95, 32], "600 K": [104, 326, 167, 63], "900 K": [-42, 189, 220, 91]}, "seebeck_coefficient_with_scattering_by_density_of_states_microvolt_per_K": {"300 K": [265, 114, 48, 4], "600 K": [-245, 109, 91, 10], "900 K": [-158, -134, 101, 20]}, "seebeck_coefficient_by_axis_microvolt_per_K": {"a": {"300 K": [423, 240, 95, 31], "600 K": [97, 331, 168, 62], "900 K": [-61, 178, 219, 88]}, "c": {"300 K": [364, 199, 95, 32], "600 K": [117, 316, 167, 66], "900 K": [0, 212, 222, 97]}}, "conductivity_over_relaxation_time_1e18_per_ohm_m_s": {"300 K": [0.071, 0.65, 5.5, 40], "600 K": [0.13, 0.57, 5.2, 39], "900 K": [0.7, 0.8, 4.8, 36]}, "conductivity_over_relaxation_time_by_axis_1e18_per_ohm_m_s": {"a": {"300 K": [0.06, 0.59, 5.5, 39], "600 K": [0.13, 0.56, 5.2, 38], "900 K": [0.71, 0.8, 4.8, 35]}, "c": {"300 K": [0.092, 0.75, 5.6, 41], "600 K": [0.14, 0.61, 5.3, 40], "900 K": [0.67, 0.81, 4.9, 38]}}, "undoped_seebeck_coefficient_microvolt_per_K": {"300 K": -336, "600 K": -156, "900 K": -72}, "undoped_seebeck_coefficient_with_scattering_by_density_of_states_microvolt_per_K": {"300 K": -458, "600 K": -233, "900 K": -156}, "undoped_seebeck_coefficient_by_axis_microvolt_per_K": {"a": {"300 K": -357, "600 K": -167, "900 K": -92}, "c": {"300 K": -302, "600 K": -136, "900 K": -30}}, "undoped_conductivity_over_relaxation_time_1e18_per_ohm_m_s": {"300 K": 0.0034, "600 K": 0.14, "900 K": 0.71}, "undoped_conductivity_over_relaxation_time_by_axis_1e18_per_ohm_m_s": {"a": {"300 K": 0.0032, "600 K": 0.14, "900 K": 0.73}, "c": {"300 K": 0.0039, "600 K": 0.15, "900 K": 0.68}}, "undoped_carriers_of_each_sign_per_cm3": {"300 K": 7700000000000000.0, "600 K": 6.5e+17, "900 K": 5.1e+18}, "fermi_level_below_the_valence_band_top_eV": {"300 K": [-0.04, 0.02, 0.13, 0.41], "600 K": [-0.15, -0.05, 0.1, 0.39], "900 K": [-0.19, -0.13, 0.06, 0.37]}, "conductivity_mass_in_electron_masses": {"300 K": [0.4, 0.44, 0.51, 0.71], "600 K": [0.49, 0.5, 0.54, 0.73], "900 K": [0.56, 0.56, 0.59, 0.77]}, "seebeck_mass_in_electron_masses": {"300 K": [0.48, 0.55, 0.73, 1.1], "600 K": [0.67, 0.69, 0.77, 1.1], "900 K": [0.79, 0.79, 0.84, 1.1]}, "highest_power_factor_over_relaxation_time_1e10_W_per_m_K2_s": {"300 K": 5.0, "600 K": 16, "900 K": 31}, "doping_at_that_power_factor_per_cm3": {"300 K": 8e+19, "600 K": 3e+20, "900 K": 6e+20}, "seebeck_coefficient_at_that_power_factor_microvolt_per_K": {"300 K": 106, "600 K": 105, "900 K": 113}, "gap_of_these_bands_eV": 0.27}, "structure": {"cell": {"a": 6.388, "c": 12.38}, "sites": [["Ag", "2a", 0, 0, 0], ["Ag", "2c", 0, 0.5, 0.25], ["Zn", "2b", 0, 0, 0.5], ["Sn", "2d", 0, 0.5, 0.75], ["Te", "8g", 0.241, 0.2419, 0.3806]], "relaxed_in": "r²SCAN+rVV10", "starting_structure": "a calculated one, made by putting other elements into a structure from the Materials Project or the Crystallography Open Database and relaxing it with the learned potential PET-OMat"}, "ground_state": {"method": "r²SCAN+rVV10", "program": "dft", "energy_above_hull_meV_per_atom": 18, "magnetic_order": "none"}, "notes_on_the_results": {"notes": ["The undoped crystal's own electrons and holes change the coefficient by 10 μV/K or more up to 10¹⁹ per cm³ at 600 K and up to 10¹⁹ at 900 K, and the second set's often at heavier doping and lower temperature too. Those values, of which some even have their sign reversed, hang on the gap, and on giving electrons and holes the same relaxation time. r²SCAN usually makes a gap too narrow. HSE06 gives these bands a gap of 0.69 eV.", "The bands have a gap of 0.27 eV, against a gap of 0.45 eV without spin–orbit coupling.", "Within 0.3 eV of their top, the valence bands have maxima at Γ (one valley)."]}, "run_times": {"this_property": ["r²SCAN single point, 2 runs (8 atoms): 10 s (36 k-points) and 22 s (144 k-points) on 4 vCPUs.", "r²SCAN single point with band energies, 2 runs (8 atoms, 5×5×5 k-mesh): 15 s (bands at 3 k-points) and 41 s (bands at 80 k-points) on 4 vCPUs.", "r²SCAN+SOC single point with band energies (8 atoms, 75 k-points, bands at 26 k-points): 1.7 min on 4 vCPUs (Intel Xeon Platinum 8375C).", "r²SCAN+SOC single point with band energies, 3 runs (8 atoms, 75 k-points): from 20 s (bands at 15 k-points) to 57 s (bands at 100 k-points) on 16 vCPUs, summing to 1.8 min.", "BoltzTraP2, band interpolation and Boltzmann transport (8 atoms, 10 bands, 189 irreducible k-points): 13 s on 4 vCPUs (AMD EPYC).", "BoltzTraP2, band interpolation and search for valleys (8 atoms, 10 bands, 189 irreducible k-points): 11 s on 4 vCPUs (AMD EPYC).", "Together these used 43 vCPU-minutes."]}}